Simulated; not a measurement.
{"formula": "Ta3Ru2", "space_group": "P4/mmm", "property": "orbital make-up of the electronic states", "method": {"name": "r²SCAN, with Löwdin's projections of the states", "program": "our DFT code", "known_error": "In our tests on 61 crystals, our DFT code and VASP agreed within 0.05 eV on a centre and 1 point on a share nine times in ten, but another choice of orbitals often changes a share by 10 to 60% of itself, and typically moves a centre by 0.1 eV, or by 0.3 for an early metal's d and 0.7 for a metal's p."}, "notes": ["Our DFT code projects the states on free atoms' orbitals, made orthogonal by Löwdin's method, and our own script averages over energy, so counts and shares are approximate.", "A shell's centre is the mean energy of the middle 80% of its filled states, over all its element's atoms, and its marks are the means around their 10% and 90% points. Its count includes its share of the bonds, so a formally empty shell has one too.", "Energies are from the Fermi level, and states are counted down to −12 eV, or −17 for Ta 5d. A shell may have gaps between its marks, so its centre is a mean and needn't be a level. Weight in a distant band can pull a mark far out, and the centre too.", "Densities of states are of both spins, and are converged to about 5%, except beside narrow peaks and in dips. Those at the Fermi level are averaged over about 0.1 eV, so beside a steep edge they take in its tail.", "The rest of the states lies in shells that aren't named, such as most elements' outer s, or in no orbital, as between the atoms. Most metals' empty p shells aren't projected on, so their neighbours' counts and shares take in part of that weight.", "These states are calculated without spin–orbit coupling, which would split Ta 5d.", "The remaining notes are on the crystal's structure and ground state.", "The magnetic orders were compared without spin–orbit coupling, which is strong on Ru, and can change which is lowest."], "caution": "The crystal's structure or ground state is in some doubt; see the notes after the results.", "structure": {"cell": {"a": 3.198, "c": 15.823}, "sites": [["Ta", "1a", 0, 0, 0], ["Ta", "1d", 0.5, 0.5, 0.5], ["Ta", "2g", 0, 0, 0.1955], ["Ta", "2g", 0, 0, 0.3957], ["Ru", "2h", 0.5, 0.5, 0.0981], ["Ru", "2h", 0.5, 0.5, 0.2916]], "relaxed_in": "r²SCAN", "starting_structure": "a calculated one from the Materials Project"}, "values": {"filled_shells": {"Ta 5d": {"electrons_per_atom": 3.9, "centre_eV": -3.12, "lower_mark_eV": -5.4, "upper_mark_eV": -0.8}, "Ru 4d": {"electrons_per_atom": 7.3, "centre_eV": -3.62, "lower_mark_eV": -5.5, "upper_mark_eV": -1.7}}, "states_at_the_fermi_level_per_eV_per_atom": 0.8, "mean_states_per_eV_per_atom_in_ranges_from_the_fermi_level": {"−1.5 to 0 eV": 0.51, "−0.3 to 0 eV": 0.59, "0 to 0.3 eV": 1.12, "0 to 1.5 eV": 1.27}, "shares_at_the_fermi_level_percent": {"Ta 5d": 56, "Ru 4d": 36, "the rest": 9}, "states_at_the_fermi_level_per_eV_per_atom_of_its_element": {"Ta 5d": 0.74, "Ru 4d": 0.71}}, "ground_state": {"method": "r²SCAN", "program": "our DFT code", "energy_above_hull_meV_per_atom": 62, "magnetic_order": "ferromagnetic", "kind_of_order_is_decided_in_this_method": false}, "notes_on_the_results": {"notes": ["Within 1.5 eV of the Fermi level the density of states, per eV and atom and averaged over about 0.1 eV, is highest (1.36) at +0.35 eV. Within 1.5 eV of the Fermi level it is lowest (0.43) at −0.95 eV.", "The remaining notes are on the crystal's structure and ground state.", "Learned potentials relaxed some other structures of this formula and put them higher, and DFT didn't calculate them, so one may still be lower.", "The magnetic order is undecided, since the lowest states are too close to rank with confidence. DFT often gives a metal weak moments that the real one lacks, so this one's may not be real."]}, "run_times": {"this_property": ["Our DFT code, r²SCAN single point with density of states (10 atoms, 363 k-points, 2,205-point k-mesh for the density of states, spin-polarised): 38 s on 16 vCPUs (AMD EPYC)."]}}